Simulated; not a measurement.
{"formula": "Sc5ZrIn6", "space_group": "Immm", "property": "electric field gradients and quadrupole couplings", "method": {"name": "r²SCAN", "program": "dft", "known_error": "In our tests on 74 crystals, none a known magnet or with a U, 83 quadrupole couplings lay typically 10% from the measured ones, but small ones can be far off, and in four salts with nearly degenerate d orbitals Fe's Mössbauer splittings were mostly 1.6 to 3 times too large."}, "notes": ["The gradients are for atoms at rest. Vzz is the tensor's principal value of largest size. A coupling is the size of eQVzz/h, for the isotope's tabulated quadrupole moment Q (Stone, IAEA, INDC(NDS)-0833, 2021). A site's number counts its element's sites in the structure's order.", "Spin–orbit coupling is left out, which can move the gradients at and beside In. In our tests it moved some heavy elements' by next to nothing, and Bi's in Bi₂Se₃ by over half.", "The gradients are those of the magnetic state, whose order, uneven filling of the orbitals or slight distortion can give a site a gradient or an asymmetry that the structure's symmetry forbids. Where it makes a site's atoms differ, the largest is given. An NQR line leaves out the hyperfine field of that order, which would split it.", "The remaining notes are on the crystal's structure and ground state.", "r²SCAN can give a metal moments that are too large, or that the real one lacks, and can choose the wrong order."], "caution": "Some of these results are doubtful; see the notes after them.", "values": {"sites": {"Sc1": {"Vzz_1e21_V_per_m2": 1.25, "asymmetry": 0.2, "isotope": "45Sc", "quadrupole_coupling_size_MHz": 6.65, "highest_NQR_line_MHz": 1.42}, "Sc2": {"Vzz_1e21_V_per_m2": 1.46, "asymmetry": 0.11, "isotope": "45Sc", "quadrupole_coupling_size_MHz": 7.75, "highest_NQR_line_MHz": 1.66}, "Sc3": {"Vzz_1e21_V_per_m2": 1.05, "asymmetry": 0.14, "isotope": "45Sc", "quadrupole_coupling_size_MHz": 5.57, "highest_NQR_line_MHz": 1.19}, "Zr": {"Vzz_1e21_V_per_m2": 0.82, "asymmetry": 0.78, "isotope": "91Zr", "quadrupole_coupling_size_MHz": 3.47, "highest_NQR_line_MHz": 0.952}, "In1": {"Vzz_1e21_V_per_m2": -14.1, "asymmetry": 0.15, "Vzz_axis": "along b", "isotope": "115In", "quadrupole_coupling_size_MHz": 263, "highest_NQR_line_MHz": 43.7}, "In2": {"Vzz_1e21_V_per_m2": -14.1, "asymmetry": 0.07, "Vzz_axis": "along b", "isotope": "115In", "quadrupole_coupling_size_MHz": 263, "highest_NQR_line_MHz": 43.8}}}, "structure": {"cell": {"a": 4.497, "b": 8.79, "c": 13.487}, "sites": [["Sc", "2a", 0, 0, 0], ["Sc", "4i", 0, 0, 0.3346], ["Sc", "4j", 0.5, 0, 0.1677], ["Zr", "2d", 0.5, 0, 0.5], ["In", "4h", 0, 0.2521, 0.5], ["In", "8l", 0, 0.249, 0.1668]], "relaxed_in": "r²SCAN", "starting_structure": "a calculated one from the Alexandria database"}, "ground_state": {"method": "r²SCAN", "program": "dft", "energy_above_hull_meV_per_atom": 6, "magnetic_order": "antiferromagnetic", "kind_of_order_is_decided_in_this_method": false}, "notes_on_the_results": {"notes": ["By Löwdin's projections, In1's p orbital along the axis of Vzz holds 1.02 electrons, and the two across it 0.75 each on average; In2's p orbital along the axis of Vzz holds 1.03 electrons, and the two across it 0.75 each on average. These counts move charge from anions to cations, so they compare only between sites with like neighbours, and to about 0.03 electron. In our tests such counts followed large changes of a gradient, but not always those of about 10%.", "At Sc1, Sc2, Sc3 and Zr, a coarser mesh of k-points may change the gradient by up to a quarter, or by 0.04 × 10²¹ V/m² where it is small.", "The remaining notes are on the crystal's structure and ground state.", "The magnetic order is undecided, since the lowest states are too close to rank with confidence."]}, "run_times": {"this_property": ["r²SCAN single point with electric field gradients, 2 runs (24 atoms, spin-polarised): 74 s (162 k-points) and 2.5 min (336 k-points) on 16 vCPUs (AMD EPYC).", "r²SCAN single point (24 atoms, 162 k-points, spin-polarised): 69 s on 16 vCPUs (AMD EPYC).", "Together these used 79 vCPU-minutes."]}}